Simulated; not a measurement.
{"formula": "Ba2Sr4As3F2", "space_group": "I4/mmm", "property": "Bader charges", "method": {"name": "r²SCAN+rVV10, with Bader's analysis of the density", "program": "our DFT code", "known_error": "In our tests on over 100 crystals, our DFT code's and VASP's mean charges of an element differed by 0.01 e in the median, and by about 0.3 e at most, in perchlorates, where our DFT code's match a calculation with all the electrons."}, "notes": ["Sites are numbered by element in the order of the structure's list, and are given only where an element's atoms differ by 0.05 e or more.", "A Bader charge is not an oxidation state: in a salt it's usually smaller, and in an alloy it also counts how the atoms share the space.", "Our own script averages the atoms' charges, and gives any maximum of the density on a bond between two like atoms of a non-metal or metalloid to those atoms.", "Electrons between the atoms, as in an electride, count as an atom's unless the density has a maximum there."], "values": {"mean_charges_e": {"Ba": 1.26, "Sr": 1.4, "As": -2.1, "F": -0.91}, "charges_of_unlike_sites_e": {"As1": -2.25, "As2": -2.03}, "mean_basin_volumes_Å3": {"Ba": 31.6, "Sr": 19.4, "As": 46.6, "F": 14.6}}, "structure": {"cell": {"a": 4.94, "c": 25.395}, "sites": [["Ba", "4e", 0, 0, 0.2958], ["Sr", "8g", 0, 0.5, 0.0785], ["As", "2a", 0, 0, 0], ["As", "4e", 0, 0, 0.1656], ["F", "4e", 0, 0, 0.4047]], "relaxed_in": "r²SCAN+rVV10", "starting_structure": "a calculated one from the Alexandria database"}, "ground_state": {"method": "r²SCAN+rVV10", "program": "our DFT code", "energy_above_hull_meV_per_atom": 50, "magnetic_order": "none"}, "run_times": {"this_property": ["Our DFT code, r²SCAN+rVV10 single point with Bader charges (11 atoms, 288 k-points): 47 s on 4 vCPUs (AMD EPYC)."]}}